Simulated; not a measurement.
{"formula": "SrMgB2O5", "space_group": "P2_1/c", "property": "band gap", "method": {"name": "HSE06, without phonons or spin–orbit coupling, but for the values that name the coupling", "program": "dft"}, "notes": ["Coordinates of k are in the reciprocal axes of the conventional cell."], "values": {"band_gap_eV": 6.62, "gap_type": "indirect, but nearly direct", "valence_top_at": "zone-boundary point k = (0.5, 0, 0)", "conduction_bottom_at": "Γ", "least_direct_gap_eV": 6.64, "least_direct_gap_at": "Γ", "band_gap_with_spin_orbit_eV": 6.62}, "structure": {"cell": {"a": 6.466, "b": 5.333, "c": 12.036, "beta": 102.59}, "sites": [["Sr", "4e", 0.1852, 0.1097, 0.1905], ["Mg", "4e", 0.347, 0.5857, 0.3945], ["B", "4e", 0.183, 0.0904, 0.4325], ["B", "4e", 0.3558, 0.6334, 0.1172], ["O", "4e", 0.1281, 0.1817, 0.8845], ["O", "4e", 0.1514, 0.6226, 0.8699], ["O", "4e", 0.2849, 0.082, 0.5493], ["O", "4e", 0.3774, 0.6036, 0.2303], ["O", "4e", 0.3978, 0.6493, 0.5666]], "relaxed_in": "r²SCAN", "starting_structure": "a calculated one from the Materials Project"}, "ground_state": {"method": "r²SCAN", "program": "dft", "energy_above_hull_meV_per_atom": 0, "band_gap_eV": 5.52, "magnetic_order": "none"}, "notes_on_the_results": {"notes": ["Spin–orbit coupling doesn't change the gap in r²SCAN on this structure, and so is taken not to change HSE06's."], "on_the_method": {"known_error": "In our tests on 19 crystals other than halides to which it gave over 6 eV, HSE06 missed the measured gap, mostly an edge of absorption, by 0.65 eV on average, and was usually too narrow."}}, "run_times": {"this_property": ["HSE06 single point with band energies (36 atoms, 12 k-points, bands at 2 k-points): 29 s on 16 vCPUs (AMD EPYC).", "r²SCAN+SOC single point with band energies (36 atoms, 24 k-points, with a search for the band edges over many further k-points): 30 s on 16 vCPUs (AMD EPYC).", "Together these used 16 vCPU-minutes.", "Of these, the runs added for a study of the band edges with spin–orbit coupling (methods run: r²SCAN+SOC) used 8.0 vCPU-minutes.", "A calculation may also rest on runs that weren't added for it."]}}